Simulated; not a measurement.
{"material": "amorphous Al₀.₈Ge₀.₂O₁.₆ on Ge", "family": "amorphous insulators on silicon, germanium and other cubic channels", "design": {"channel": "Ge", "host": "Al", "guest": "Ge", "share": 0.2, "nitrogen": 0}, "what": "one cell of amorphous Al₀.₈Ge₀.₂O₁.₆", "formula": "Al36Ge9O72", "method": "Quenched from the melt with the learned potential PET-MAD, which also gave the vibrations, and relaxed with its cell in r²SCAN (our DFT code). The gap with vibrations is from one snapshot, so its difference from the gap at rest is noisy. A gap is at Γ. It passes over one filled level for every 20 anions, and up to as many empty ones that are spread over fewer than ten atoms. Our DFT code is version 0.2.0, and VASP is version 6.6.1, in our patched build r10. PET-MAD gives forces in two ways, as the gradient of its energy and by a quicker direct prediction, which needn't agree with it. This cell was quenched with the gradient, and the glasses in the method's own check against measurements with the direct forces. The optical permittivity is from r²SCAN in VASP.", "check_against_measurements": {"summary": "This method failed its check, against internal photoemission from one group on 12 channels and photoemission from seven groups on silicon. Between channels, a change in the insulator's conduction edge over the channel's valence edge was 0.68 eV off (root mean square), where 0.5 was allowed and predicting no change gives 0.70. A change of insulator was 0.69 eV off for electrons, against 0.64, and 0.87 for holes, against 0.92. Without silica, both were about twice as far off as predicting no change. Against internal photoemission, the conduction edges of insulators other than silica lay 0.5 eV too low on silicon, on average, and 0.5 eV too high on germanium. Barriers for holes were 0.7 eV too high on average, and Al₂O₃'s and HfO₂'s on silicon 0.9 to 2.3 eV too high. Nine of the alloy channels weren't compared, SiGe among them. The channel's gap, which the barrier for electrons subtracts, is unchecked, as are the density, the permittivity and the bonds.", "properties": {}}, "caveats": ["By our own rule, a cell is partly crystallised if its cations' strongest Bragg peak is over half a perfect crystal's. Glassy ones have 0.15 to 0.4 of it, and some lie between.", "The hybrid's gaps of these glasses can miss those of real films by about 2 eV either way. Silica's is 9.9 eV against a measured 8.9 (Afanas'ev and Stesmans, 2000)."], "quench_ps": 14.4, "partly_crystallised": false, "density_g_cm3": 3.491, "optical_permittivity_zz": 2.839, "gap_ev": {"r2scan": 3.77, "hse06": 4.922, "dielectric_dependent_pbe0": 6.733, "dielectric_dependent_pbe0_with_vibrations": 5.901}, "cations": {"Al": {"anions_around": 4.75, "median_bond_angstrom": 1.823}, "Ge": {"anions_around": 4.333, "median_bond_angstrom": 1.768}}, "largest_force_left_ev_angstrom": 0.028, "structure_from_learned_potential": {"lattice_angstrom": [[10.971, 0.0, 0.0], [0.0, 10.971, 0.0], [0.0, 0.0, 10.971]], "sites_fractional": [["O", 0.3133, 0.951, 0.3576], ["O", 0.2396, 0.7966, 0.82], ["O", 0.4877, 0.4102, 0.346], ["O", 0.4518, 0.7413, 0.4044], ["Al", 0.3651, 0.1904, 0.6141], ["O", 0.2877, 0.8081, 0.5932], ["O", 0.5248, 0.8841, 0.5585], ["Al", 0.1444, 0.5199, 0.4125], ["Al", 0.6398, 0.3338, 0.1239], ["Al", 0.6376, 0.4484, 0.8717], ["O", 0.8179, 0.9101, 0.009], ["Al", 0.9661, 0.9001, 0.0727], ["Al", 0.3454, 0.9249, 0.1896], ["O", 0.6065, 0.6401, 0.8962], ["Al", 0.7084, 0.0305, 0.421], ["O", 0.826, 0.4929, 0.6055], ["Al", 0.8625, 0.3714, 0.7083], ["Al", 0.676, 0.1648, 0.9253], ["Al", 0.2496, 0.6875, 0.6978], ["Al", 0.0396, 0.7778, 0.4979], ["O", 0.9832, 0.5835, 0.7823], ["O", 0.968, 0.0229, 0.1779], ["O", 0.7129, 0.3049, 0.2656], ["O", 0.8965, 0.715, 0.5277], ["Al", 0.0767, 0.1558, 0.7238], ["Al", 0.1049, 0.2669, 0.2494], ["O", 0.6181, 0.5971, 0.4182], ["O", 0.2693, 0.2807, 0.2761], ["O", 0.3739, 0.2137, 0.4539], ["O", 0.1592, 0.2416, 0.0941], ["O", 0.2143, 0.2289, 0.668], ["Al", 0.4208, 0.4943, 0.7197], ["O", 0.1144, 0.6823, 0.3853], ["Ge", 0.473, 0.5823, 0.3328], ["Ge", 0.5824, 0.7092, 0.7545], ["O", 0.4661, 0.6043, 0.1742], ["Al", 0.9145, 0.5275, 0.9116], ["Al", 0.2425, 0.7958, 0.99], ["O", 0.076, 0.4208, 0.3019], ["O", 0.8561, 0.5379, 0.2171], ["O", 0.0154, 0.3333, 0.7007], ["O", 0.604, 0.2862, 0.8498], ["O", 0.6607, 0.6865, 0.6156], ["O", 0.6871, 0.8731, 0.3793], ["O", 0.3387, 0.9337, 0.0168], ["Al", 0.8128, 0.1767, 0.2037], ["Ge", 0.4191, 0.0456, 0.9341], ["O", 0.1184, 0.1341, 0.3471], ["O", 0.861, 0.6524, 0.9874], ["O", 0.9053, 0.8601, 0.7709], ["O", 0.509, 0.2429, 0.1544], ["O", 0.7038, 0.0419, 0.2003], ["Ge", 0.3777, 0.8827, 0.4863], ["Al", 0.9694, 0.4373, 0.1805], ["Ge", 0.8344, 0.6719, 0.1399], ["O", 0.2593, 0.5268, 0.6993], ["Ge", 0.9921, 0.0326, 0.3376], ["O", 0.8003, 0.4348, 0.8479], ["O", 0.7134, 0.0202, 0.5825], ["O", 0.6147, 0.4637, 0.0367], ["O", 0.6315, 0.3591, 0.5227], ["Al", 0.5714, 0.9924, 0.6717], ["Al", 0.6717, 0.5167, 0.5609], ["O", 0.3541, 0.0917, 0.2003], ["Al", 0.5904, 0.294, 0.6762], ["O", 0.3356, 0.6564, 0.0077], ["O", 0.1352, 0.5891, 0.1442], ["O", 0.0636, 0.5203, 0.5563], ["O", 0.3277, 0.0243, 0.5789], ["O", 0.421, 0.9788, 0.788], ["O", 0.4454, 0.4712, 0.8806], ["O", 0.5672, 0.0593, 0.9853], ["O", 0.9906, 0.4214, 0.0136], ["O", 0.5846, 0.1294, 0.3739], ["Al", 0.6618, 0.8834, 0.2168], ["Al", 0.2866, 0.1194, 0.3548], ["Al", 0.5408, 0.0907, 0.2099], ["Al", 0.34, 0.3636, 0.3924], ["O", 0.5077, 0.9248, 0.2028], ["O", 0.0892, 0.7491, 0.6553], ["Al", 0.4917, 0.5828, 0.0089], ["Al", 0.2927, 0.5543, 0.1414], ["O", 0.4245, 0.3404, 0.6693], ["Al", 0.3405, 0.3587, 0.9236], ["O", 0.1411, 0.9963, 0.7549], ["Al", 0.0659, 0.8548, 0.7965], ["O", 0.4333, 0.6646, 0.7142], ["O", 0.3054, 0.5371, 0.3201], ["O", 0.6975, 0.7412, 0.166], ["Al", 0.1089, 0.7206, 0.2281], ["Ge", 0.7856, 0.908, 0.8559], ["O", 0.7465, 0.2297, 0.0527], ["Al", 0.817, 0.1084, 0.6668], ["O", 0.2325, 0.4084, 0.4958], ["O", 0.0392, 0.9101, 0.4165], ["Ge", 0.0845, 0.2936, 0.96], ["O", 0.5967, 0.481, 0.708], ["O", 0.9465, 0.272, 0.2016], ["O", 0.2237, 0.8176, 0.1662], ["O", 0.8498, 0.1026, 0.3699], ["Al", 0.1589, 0.3965, 0.6467], ["O", 0.964, 0.0981, 0.629], ["O", 0.0218, 0.1746, 0.8814], ["O", 0.3583, 0.1959, 0.9591], ["Al", 0.337, 0.2459, 0.1292], ["O", 0.3369, 0.4071, 0.0796], ["Al", 0.2806, 0.9364, 0.7092], ["Al", 0.602, 0.2949, 0.3821], ["O", 0.7552, 0.0655, 0.8194], ["O", 0.9598, 0.7756, 0.1823], ["O", 0.7598, 0.2555, 0.6783], ["Ge", 0.948, 0.6045, 0.629], ["O", 0.637, 0.8659, 0.7844], ["O", 0.0791, 0.8513, 0.967], ["O", 0.5239, 0.1442, 0.6583], ["O", 0.1927, 0.3718, 0.8723], ["Al", 0.6087, 0.7604, 0.4724]]}, "structure_after_r2scan": {"lattice_angstrom": [[11.003, 0.098, -0.082], [0.098, 10.817, -0.069], [-0.082, -0.069, 11.099]], "sites_fractional": [["O", 0.3145, 0.9508, 0.3585], ["O", 0.2359, 0.7942, 0.8215], ["O", 0.4886, 0.4074, 0.3486], ["O", 0.4514, 0.74, 0.4074], ["Al", 0.3665, 0.1905, 0.612], ["O", 0.2894, 0.8068, 0.5945], ["O", 0.5252, 0.8851, 0.5587], ["Al", 0.1402, 0.5207, 0.4092], ["Al", 0.6383, 0.3292, 0.1246], ["Al", 0.6415, 0.4481, 0.873], ["O", 0.8206, 0.9164, 0.0071], ["Al", 0.9671, 0.9047, 0.0724], ["Al", 0.3458, 0.9251, 0.1902], ["O", 0.6059, 0.6356, 0.8973], ["Al", 0.7102, 0.0283, 0.4249], ["O", 0.8261, 0.4945, 0.6068], ["Al", 0.8643, 0.3716, 0.7075], ["Al", 0.6756, 0.1611, 0.924], ["Al", 0.2475, 0.6875, 0.6969], ["Al", 0.0372, 0.7788, 0.4975], ["O", 0.9835, 0.5854, 0.7803], ["O", 0.9588, 0.027, 0.182], ["O", 0.7127, 0.3027, 0.2648], ["O", 0.8942, 0.719, 0.5269], ["Al", 0.0781, 0.1606, 0.7217], ["Al", 0.1045, 0.2684, 0.2469], ["O", 0.6194, 0.5945, 0.42], ["O", 0.2678, 0.283, 0.2755], ["O", 0.3721, 0.2123, 0.4535], ["O", 0.158, 0.239, 0.0945], ["O", 0.2168, 0.2321, 0.6677], ["Al", 0.4195, 0.4926, 0.7224], ["O", 0.1112, 0.6835, 0.3829], ["Ge", 0.4735, 0.581, 0.3347], ["Ge", 0.5815, 0.7046, 0.7563], ["O", 0.468, 0.6019, 0.1776], ["Al", 0.9182, 0.5299, 0.9088], ["Al", 0.2422, 0.7972, 0.9907], ["O", 0.0711, 0.4252, 0.2957], ["O", 0.8492, 0.5413, 0.2112], ["O", 0.0174, 0.3342, 0.696], ["O", 0.6077, 0.2854, 0.8474], ["O", 0.658, 0.6844, 0.6177], ["O", 0.6865, 0.8694, 0.3805], ["O", 0.341, 0.9328, 0.0182], ["Al", 0.8137, 0.1678, 0.2012], ["Ge", 0.4199, 0.0422, 0.9335], ["O", 0.1178, 0.1362, 0.3455], ["O", 0.8631, 0.6579, 0.9822], ["O", 0.908, 0.8593, 0.7715], ["O", 0.5083, 0.2394, 0.1549], ["O", 0.7009, 0.0391, 0.2027], ["Ge", 0.3763, 0.8833, 0.489], ["Al", 0.9567, 0.4313, 0.1803], ["Ge", 0.8356, 0.6763, 0.1328], ["O", 0.2573, 0.525, 0.6988], ["Ge", 0.9909, 0.0363, 0.3408], ["O", 0.8036, 0.4363, 0.8467], ["O", 0.7175, 0.0154, 0.5839], ["O", 0.6146, 0.4594, 0.0362], ["O", 0.635, 0.3579, 0.5243], ["Al", 0.5775, 0.9897, 0.6729], ["Al", 0.6711, 0.5161, 0.5636], ["O", 0.3524, 0.0921, 0.2026], ["Al", 0.593, 0.293, 0.6757], ["O", 0.3399, 0.659, 0.011], ["O", 0.1425, 0.5959, 0.1415], ["O", 0.0604, 0.5212, 0.5518], ["O", 0.3248, 0.025, 0.5792], ["O", 0.4191, 0.9765, 0.7878], ["O", 0.4415, 0.4688, 0.8811], ["O", 0.5698, 0.054, 0.9773], ["O", 0.9868, 0.4222, 0.0167], ["O", 0.5866, 0.1302, 0.3778], ["Al", 0.6598, 0.8813, 0.2203], ["Al", 0.2852, 0.1199, 0.354], ["Al", 0.5396, 0.0904, 0.2185], ["Al", 0.3408, 0.3648, 0.392], ["O", 0.5066, 0.9239, 0.2062], ["O", 0.0891, 0.7508, 0.6526], ["Al", 0.4925, 0.5816, 0.011], ["Al", 0.2969, 0.5575, 0.1438], ["O", 0.4278, 0.3421, 0.661], ["Al", 0.3372, 0.3604, 0.9279], ["O", 0.1426, 0.9994, 0.7558], ["Al", 0.0684, 0.8582, 0.7977], ["O", 0.432, 0.6631, 0.7165], ["O", 0.3072, 0.5372, 0.3212], ["O", 0.6966, 0.7438, 0.1558], ["Al", 0.1103, 0.7247, 0.2278], ["Ge", 0.7878, 0.905, 0.8562], ["O", 0.7453, 0.2238, 0.0532], ["Al", 0.8209, 0.1045, 0.6685], ["O", 0.2299, 0.4087, 0.4914], ["O", 0.041, 0.9107, 0.4149], ["Ge", 0.0838, 0.2941, 0.9622], ["O", 0.598, 0.4803, 0.7109], ["O", 0.9438, 0.2683, 0.2024], ["O", 0.2212, 0.8246, 0.1668], ["O", 0.8473, 0.1025, 0.3736], ["Al", 0.1574, 0.3978, 0.6391], ["O", 0.9664, 0.0972, 0.6281], ["O", 0.0212, 0.1779, 0.8775], ["O", 0.3577, 0.1952, 0.9613], ["Al", 0.3362, 0.2455, 0.1303], ["O", 0.3379, 0.4071, 0.0821], ["Al", 0.2806, 0.9381, 0.7083], ["Al", 0.6082, 0.2962, 0.3833], ["O", 0.7555, 0.0635, 0.8163], ["O", 0.9603, 0.7787, 0.1791], ["O", 0.7626, 0.2544, 0.678], ["Ge", 0.9467, 0.6073, 0.6281], ["O", 0.6396, 0.8622, 0.7847], ["O", 0.08, 0.8575, 0.9675], ["O", 0.5252, 0.1416, 0.6584], ["O", 0.1891, 0.3753, 0.8798], ["Al", 0.6089, 0.7596, 0.4747]]}, "run_times": ["r²SCAN and HSE06 on the channel's crystal in our DFT code (8 atoms): 44 s on 16 vCPUs (Intel Xeon).", "melt and quench of the insulator on the channel with PET-MAD, 10 runs (247 atoms): 576 to 3,037 s each on 16 vCPUs (AMD EPYC, Intel Xeon).", "r²SCAN relaxation of the stack in our DFT code, 10 runs (247 atoms): 176 to 418 s each on 16 vCPUs (AMD EPYC, Intel Xeon).", "melt, quench and vibrations of the glass with PET-MAD, on its energy's gradient, 6 runs (117 atoms): 3,536 to 3,741 s each on 4 vCPUs (AMD EPYC).", "r²SCAN relaxation of the glass in our DFT code, 6 runs (117 atoms): 115 to 601 s each on 16 vCPUs (AMD EPYC, Intel Xeon).", "levels of the glass in our DFT code, once with HSE06 and twice with dielectric-dependent PBE0, 6 runs (117 atoms): 158 to 299 s each on 16 vCPUs (AMD EPYC, Intel Xeon)."]}